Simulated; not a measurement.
{"defect": "a dangling bond on Ge, backed by two Si and one Ge", "passivant": "Cl", "place": "1.4 Å into the Si₀.₂₅Ge₀.₇₅ from interface 1, relaxed Si₀.₂₅Ge₀.₇₅(001) under SiO₂", "stack": "SiO₂ on relaxed Si₀.₂₅Ge₀.₇₅(001)", "series": ["one dangling bond's passivants (at H107, a dangling bond on Ge, backed by two Si and one Ge) in a stack of SiO₂ on relaxed Si₀.₂₅Ge₀.₇₅(001), by the passivant", "Cl on the dangling bonds in a stack of SiO₂ on relaxed Si₀.₂₅Ge₀.₇₅(001)", "Cl, at the dangling bond that H107 leaves in a stack of SiO₂ on relaxed Si₀.₇₅Ge₀.₂₅(001), and in stacks of the same bonding, by the channel's share of Ge"], "model": "The clean cell has 212 atoms and is 11.2 × 11.2 Å in the plane. It repeats 18 Å of Si₀.₂₅Ge₀.₇₅ and 12 Å of amorphous SiO₂, with no vacuum. In the plane the Si₀.₂₅Ge₀.₇₅ has r²SCAN's lattice constant (a = 5.611 Å). The alloy is ordered, but its atoms that bond to the film's anions are all Si, and those that bear H are Ge. Its band edges are those of a 16-atom cell of another order, which in r²SCAN lay within 0.06 eV (about 10% of the gap) of the mean of six random 64-atom ones. The film is one small, fully bonded network of about 2.2 g/cm³, which stands in for the glass. The channel's atoms with one, two and three bonds to O number 5, 2 and 1 at interface 1, and 4, 3 and 2 at interface 2. The cell has the bonds of a model of SiO₂ on relaxed Si₀.₅Ge₀.₅(001). That is one of 48 networks that were annealed by switching bonds under a model of springs, with four H atoms on chosen sorts of site. The learned potential PET-MAD relaxed the lowest, and r²SCAN chose among eight for a low energy, a clean gap, a small field in the channel and a usual density. The cell was aged until 47 anneals and pushes with PET-MAD proposed nothing that r²SCAN put 0.01 eV lower. r²SCAN then relaxed its atoms and its period. A real interface has many local structures, and this is only one. The alloy's order has two planes of pure Ge and two of half Ge in turn, which a trend with depth will follow.", "method": "Plane-wave PAW DFT in our DFT code, with waves that fade out about a cutoff of 510 eV and end at 561, the one k-point (¼, ¼, ¼) and 0.01 eV of Gaussian smearing. The meta-GGA r²SCAN and the screened hybrid HSE06 each relaxed all the atoms, at a fixed lattice. The learned potential PET-MAD, which knows no charge, relaxed 12 starts of the bare defect and 40 with the passivant, and proposed their forms. Rough neutral single points, and then the relaxed states' orbitals, suggested which charges could be stable with the Fermi level between about -1.6 and 2.5 eV on HSE06's scale below. No charge past ±4 was tried, nor past ±2 in a cell that differs from the clean one only by an O atom or an added H. r²SCAN relaxed the likeliest forms, and any that were built by rule, with the charge +1, 0 or −1 when bare and 0, −1 or −2 with the passivant. In each charge that the passivated one held, it also relaxed any new form among the lowest two that another learned potential found from those forms and 32 or more distortions. For the passivated defect that search had two rounds, whose starts and forms are counted together, repeats included. The second had more and other distortions, and handed up to twice as many forms to r²SCAN. HSE06 relaxed the lowest of them, and further starts. Each charge's lowest state was then solved again with a free spin and a search for lower electronic states. A charge counts only if it stays at the defect, and its periodic images are removed by this study's own solution of Komsa and Pasquarello's model for layered dielectrics. The single points are only of the charges that HSE06 holds. So small a cell can't show a shallow level. A layer's band edges are calculated apart, in the same functional on a k-mesh, and lined up by the potential at its inner atoms. They are the bulk material's, and lack a thin layer's confinement, though a monolayer's are those of the lone sheet. A crystal's have r²SCAN's shift from spin–orbit coupling, which nothing else has, and a glass's lie in the tails of its bands. No energy has vibrations or temperature.", "known_errors": "Against 10 measured activation energies of H₂'s reaction with dangling bonds and of the H's loss, with zero-point terms, HSE06 was 0.35 eV off on average (16% of their size). That missed our marks, but beat predicting no change between like cases. The others' mean misses were: HISS 0.36 eV (17%), r²SCAN 0.39 eV (18%). At the Si and Ge of a channel, its barriers counted from H₂ in the gas were on average 0.33 eV too low (21%), and its energies to free an H atom 0.48 eV too high (18%). Some of the measured barriers count from H₂ dissolved in the oxide, which could move that first error by 0.1 eV (6%) either way. Those are all in Si, SiGe, SiC or SiO₂, and no other material's, passivant's or step's energy was checked. r²SCAN's anharmonic X–H stretches were on average 2.6% from 12 measured ones, some of them on free surfaces. That failed our check, as it did no better between like cases than predicting no change. Against 10 measured levels of dangling bonds at Si and SiC under SiO₂, HSE06 was 0.58 eV off on average (28% of the gap). That failed our check, as it did no better between like cases than predicting no change. On Si its +1/0 levels were on average 0.31 eV too low (28%), and its 0/−1 levels 0.13 eV too high (12%). On SiC those of a C adatom over a second-layer C, which may not be the measured centre, were 2.01 eV too high (62%). Against 46 measured levels of main-group defects in bulk crystals, placed in the middle of such stacks' channels, HSE06 gave a value for 43, and was 0.13 eV off on average (7% of the gap). That missed our marks, but beat predicting no change between like cases. Against 24 measured levels of transition metals placed likewise, HSE06 was 0.18 eV off on average (13% of the gap). That passed our check. Against 9 measured levels in insulators, which are less surely assigned, HSE06 gave a value for 7, and was 0.54 eV off on average (8% of the insulator's calculated gap), mostly too low. That missed our marks, but beat predicting no change between like cases. Against 36 measured valence offsets at insulators, HSE06 was 0.73 eV off on average (36% of their size), mostly too low. That missed our marks, but beat predicting no change between like cases. HSE06's isotropic hyperfine couplings were a median of 22% from 9 measured ones. That missed our marks, but beat predicting no change between like cases. This stack's HSE06 barrier for electrons from Si₀.₂₅Ge₀.₇₅ into amorphous SiO₂, as a mean over its interfaces, is 0.81 eV (26%) under one laboratory's measurement. A 4×4 k-mesh moved r²SCAN's formation energies of seven defects by up to 0.03 eV (about 1%) in a stack on Si that is 12 Å wide, and a Si vacancy's by 0.18 eV (about 5%) in one of 11 Å. The search for forms had one round unless the method says two, and it can miss a lower one, above all in a glass. After one round, a harder search put some charge over 0.1 eV lower in r²SCAN in 18 of 70 random defects, by 0.55 eV on average (19% of those formation energies) and up to 1.3. After two, a third round did so in 8 of 50 others, by 0.47 eV on average (23% of those formation energies) and up to 1.0. A state with fewer than two unpaired electrons had our DFT code's light search for lower electronic states, and its standard one lowered none of 180 such states. In 139 defects, VASP's r²SCAN levels on the same structures differed by 0.02 eV on average (0.8% of the first layer's HSE06 gap). In 73 cases drawn at random, a wider search from another seed found a passivated form over 0.1 eV lower in r²SCAN for 21, by up to 3.44 eV (74% of its binding energy). In 69 cases, VASP's r²SCAN binding energy on the same structures differed by 0.03 eV on average (0.5%).", "notes": ["The stack was built round an H atom at this site, so a larger passivant may have less room than one that was there as the insulator grew.", "In each charge the search preferred forms in which the passivant stays as a cap on that atom. One with other bonds can be lower.", "Bare: At a level outside the gap of Si₀.₂₅Ge₀.₇₅, one of the two charges would in time give its carrier to those bands. It stays at the defect here, since this thin cell's gap is wider or its own atoms hold it.", "With the passivant: Other charges were tried only in r²SCAN, which gave none that HSE06 took up. This cell can't show a shallow level."], "conventions": "Edges, levels and orbitals count from each functional's own valence edge of Si₀.₂₅Ge₀.₇₅, where that layer comes nearest to the bare defect. A built-in field makes that edge vary with depth, which moves any energy that changes the charge. A binding energy is what it takes to remove the passivant, and a reaction energy is negative where passivation gives energy off. An energy at an edge or at mid-gap has the Fermi level there in Si₀.₂₅Ge₀.₇₅, and each defect in its lowest held charge. Atoms keep their numbers in the clean stack, added ones follow those, and z runs across the layers. Each near atom is at its periodic image nearest the defect, so a bond may cross the cell's edge. An IAO charge is an atom's charge in our DFT code's intrinsic atomic orbitals.", "band_edges_eV": {"HSE06": {"Si₀.₂₅Ge₀.₇₅": {"valence": 0.0, "conduction": 0.83}, "amorphous SiO₂": {"valence": -4.36, "conduction": 3.12}}, "HISS": {"Si₀.₂₅Ge₀.₇₅": {"valence": 0.0, "conduction": 1.11}, "amorphous SiO₂": {"valence": -4.92, "conduction": 3.62}}, "TASK": {"Si₀.₂₅Ge₀.₇₅": {"valence": 0.0, "conduction": 0.82}, "amorphous SiO₂": {"valence": -4.1, "conduction": 4.4}}, "r²SCAN": {"Si₀.₂₅Ge₀.₇₅": {"valence": 0.0, "conduction": 0.48}, "amorphous SiO₂": {"valence": -3.72, "conduction": 2.64}}, "G₀W₀ from HSE06, in the bulk crystal, on HSE06's scale, with no like correction to the defect's levels": {"known_error": "G₀W₀'s edges aren't shown to be better than the hybrids'. It has no vertex terms or vibrations, its gap of Si is 1.41 eV, or 26% over the 1.12 measured at room temperature, and a start from r²SCAN made seven crystals' gaps 6 to 15% narrower.", "Si₀.₂₅Ge₀.₇₅": {"valence": -0.53, "conduction": 0.48}}}, "binding_energy_eV": {"against a free Cl atom": {"with both in charge 0": {"HSE06": 2.89, "HISS": 2.96, "r²SCAN": 3.07}, "at the valence edge": {"HSE06": 2.89, "HISS": 2.91, "r²SCAN": 3.07}, "at mid-gap": {"HSE06": 2.89, "HISS": 2.96, "r²SCAN": 3.07}, "at the conduction edge": {"HSE06": 2.57, "HISS": 2.63, "r²SCAN": 2.88}}}, "reaction_energy_at_mid-gap_eV": {"exchanging atoms with Cl₂ molecules": {"HSE06": -1.59, "HISS": -1.76, "r²SCAN": -1.77}, "from HCl, giving off 1/2 H₂": {"HSE06": -0.61, "HISS": -0.74, "r²SCAN": -0.8}}, "effect on the gap of Si₀.₂₅Ge₀.₇₅": {"bare, it has a deep level in the gap; with the passivant, it is neutral across the gap": ["HSE06", "HISS", "r²SCAN"]}, "lowest_held_charges_as_the_Fermi_level_rises_through_that_gap": {"bare": {"HSE06": ["0", "−1"], "HISS": ["+1", "0", "−1"], "TASK": ["0", "−1"], "r²SCAN": ["0", "−1"]}, "passivated": {"HSE06": ["0"], "HISS": ["0"], "r²SCAN": ["0"]}}, "charge_transition_levels_eV": {"bare": {"+1/0": {"HSE06": -0.04, "HISS": 0.05, "TASK": -0.32, "r²SCAN": -0.28}, "0/−1": {"HSE06": 0.51, "HISS": 0.78, "TASK": 0.41, "r²SCAN": 0.29}}, "passivated": "No deep level was found."}, "agreement_of_the_functionals": {"spread_of_the_binding_energy_at_mid-gap": "0.18 eV, or 6% of HSE06's binding energy", "all_give_the_reaction_with_the_elements_one_sign": true, "all_give_one_effect_on_the_gap": true}, "bare_at_mid-gap_in_HSE06": [{"charge": "0", "net_spin_moment_mu_B": 1, "atoms": [{"atom": "Ge100", "bonds_angstrom": {"Si92": 2.375, "Si97": 2.433, "Ge93": 2.45}, "bond_angles_degrees": [102.0, 108.6, 120.0], "iao_charge": -0.05, "iao_charge_in_the_clean_stack": 0.01}], "largest_move_of_a_host_atom_angstrom": {"within 5 Å": 0.08, "beyond": 0.05}, "hirshfeld_spins": {"Ge100": 0.53}, "hyperfine_couplings_MHz": [{"atom": "Ge100", "isotope": "Ge-73", "isotropic": -133.5, "principal_values": [-187.8, -106.5, -106.4]}, {"atom": "Si97", "isotope": "Si-29", "isotropic": -15.4, "principal_values": [-23.1, -11.9, -11.0]}, {"atom": "Ge83", "isotope": "Ge-73", "isotropic": -17.0, "principal_values": [-19.3, -16.0, -15.5]}, {"atom": "Ge82", "isotope": "Ge-73", "isotropic": -14.9, "principal_values": [-16.7, -14.4, -13.7]}], "localised_orbitals": [{"eV": -0.35, "spin": "up", "filling": 1.0, "share_on_the_near_atoms": 0.7, "largest_shares": {"Ge100": 0.37, "Si92": 0.06, "Ge93": 0.06}}, {"eV": 0.93, "spin": "down", "filling": 0.0, "share_on_the_near_atoms": 0.67, "largest_shares": {"Ge100": 0.34, "Si92": 0.06}}], "included_correction_for_periodic_images_eV": 0.0}], "passivated_in_HSE06": [{"charge": "0", "net_spin_moment_mu_B": 0, "atoms": [{"atom": "Cl213", "bonds_angstrom": {"Ge100": 2.197}, "iao_charge": -0.29}, {"atom": "Ge100", "bonds_angstrom": {"Cl213": 2.197, "Si92": 2.369, "Si97": 2.447, "Ge93": 2.483}, "bond_angles_degrees": [92.8, 96.6, 107.9, 109.0, 121.4, 125.6], "iao_charge": 0.2, "iao_charge_in_the_clean_stack": 0.01}], "new_bonds_angstrom": {"Ge100–Cl213": 2.2}, "largest_move_of_a_host_atom_angstrom": {"within 5 Å": 0.33, "beyond": 0.21}, "included_correction_for_periodic_images_eV": 0.0, "near_atoms_angstrom": {"Cl213": [-0.16, -0.42, 1.0], "Ge100": [0.16, 0.42, -1.0], "Si92": [-0.87, -1.42, -2.07], "Si97": [-1.49, 2.21, -0.82], "O195": [-1.69, 2.24, 0.82], "O183": [0.87, 2.77, 0.97], "Ge93": [2.3, 1.37, -1.84], "Si117": [-0.52, 2.81, 1.8], "O156": [1.98, -0.2, 2.81], "O201": [3.1, -1.45, 0.67], "Si99": [-2.66, -2.18, -0.67], "O182": [-2.52, -2.38, 0.97], "O165": [-0.26, 2.13, 3.22], "Si123": [3.33, -0.82, 2.16], "Ge83": [-2.12, -0.03, -3.54], "Si124": [1.13, -0.95, 3.96], "O185": [0.71, -2.42, 3.44], "O203": [-0.19, -0.16, 4.42], "Ge82": [0.87, 2.82, -3.3]}}], "higher_forms_with_the_passivant": {"charge 0": {"r²SCAN": [{"eV_higher": 1.41, "net_spin_moment_mu_B": 0, "new_bonds_angstrom": {"Si90–O195": 1.65, "Si97–Si117": 2.38, "Ge100–Cl213": 2.23}, "broken_bonds_angstrom": {"Si90–Si97": 3.07, "Si117–O195": 2.94}}]}}, "charges_tried_and_not_held_with_the_passivant": {"r²SCAN": {"−1": "an electron lay in the stack's own empty states, wholly or in part", "−2": "an electron lay in the stack's own empty states, wholly or in part"}}, "run_times": ["r²SCAN relaxation in our DFT code, 16 runs (211 to 212 atoms): 55 to 273 s each on 16 vCPUs (AMD EPYC, Intel Xeon).", "search of the defect's forms with the learned potential PET-MAD, 3 runs (211 to 212 atoms): 108 to 160 s each on 16 vCPUs (AMD EPYC, Intel Xeon).", "r²SCAN single point with a search for lower states in our DFT code, 5 runs (211 to 212 atoms): 116 to 162 s each on 16 vCPUs (AMD EPYC).", "r²SCAN rough single points on the proposed forms in our DFT code, 3 runs (211 to 212 atoms): 26 to 109 s each on 16 vCPUs (AMD EPYC, Intel Xeon).", "HSE06 relaxation in our DFT code, 2 runs (212 atoms): 328 to 378 s each on 16 vCPUs (AMD EPYC).", "HSE06 single point with a search for lower states in our DFT code, 4 runs (211 to 212 atoms): 37 to 40 s each on one H200.", "HSE06 relaxation in our DFT code, 3 runs (211 atoms): 20 s each on one H200.", "HISS single point with a search for lower states in our DFT code, 3 runs (211 atoms): 56 to 77 s each on one H200.", "HISS single point with a search for lower states in our DFT code (212 atoms): 64 s on one H100.", "TASK single point with a search for lower states in our DFT code, 4 runs (211 to 212 atoms): 139 to 318 s each on 16 vCPUs (AMD EPYC).", "relaxations with a learned potential, and not DFT, 2 runs (212 atoms): 5 to 11 s each on one shared H100.", "HSE06 single point with a search for lower states in our DFT code (212 atoms): 595 s on 32 vCPUs (AMD EPYC).", "HISS single point with a search for lower states in our DFT code (212 atoms): 960 s on 32 vCPUs (AMD EPYC)."]}